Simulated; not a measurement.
{"material": "amorphous Al₄₀Hf₃₁Nb₂₉ oxide", "family": "amorphous high-κ oxides", "design": {"base": "Hf", "second": "Nb", "second_percent": 29, "third": "Al", "third_percent": 40, "fourth": null, "fourth_percent": 0, "nitrogen": 0}, "nominal_atomic_percent": {"Al": 13.58, "Hf": 10.53, "Nb": 9.85, "O": 66.04}, "method": "The learned potential PET-MAD-S 1.6 cooled 6 melts of about 102 atoms (starting temperature 4100 to 4300 K) at 90 to 95 K/ps, with its pressure corrected to DFT's, to 45% of their starting temperature, and then to 300 K in a few ps. r²SCAN+rVV10 then relaxed each glass's atoms and volume at 0 K. Springs kept the hot anions from pairing. So fast a quench leaves more disorder than a real glass has, and the composition may really crystallise or unmix. VASP then calculated the cells in r²SCAN+rVV10 at one k-point, without spin. A learned potential proposes how the ions follow a strain or a field, and directions in which it slides are pinned. That can leave one cell's modulus a fifth too high. The moduli are Voigt's averages, an upper bound. Neighbours are counted within 1.32 times the cation's usual distance to its three nearest anions, and their means are over the cations. The mean bond length averages each kind of bond's median. The formation energy is from the elements' crystals and molecules, with no correction. The electrons' responses are plain r²SCAN's. The spectrum is of independent electrons on a finer mesh, with the empty bands raised by HSE06's shift. Tauc's line is fitted where α is 30,000 to 200,000 per cm, and no gap is given where it ends well below the cells' lowest transitions. The index is at 633 nm, from ε∞ in a finite field, with that spectrum's dispersion.", "check_against_measurements": {"summary": "Against measurements on dense films and bulk glasses of oxides and oxynitrides, this method's mean error, and its root-mean-square error in a change, were: density 1% low and 5% (45 cases); Young's modulus 18% low and 21% (29 cases); index 1% high and 3% (34 cases); dielectric constant κ 3% low and 37% (76 cases); Tauc gap 13% low and 23% (31 cases, and 1 with no value). Over amorphous materials of all sorts, they were 1% high and 2% for 50 bond lengths, and 1% high and 13% for 53 coordination numbers. No formation energy or thermal conductivity was compared.", "properties": {"density": {"bar": "met", "least_change_taken_as_resolved": "12%"}, "Young's modulus": {"bar": "missed, with an error in a change of 21% (23% among films), against a bar of 11% and 64% for predicting no change", "least_change_taken_as_resolved": "26%"}, "refractive index": {"bar": "missed, with an error in a change of 4.1% among films, against a bar of 3.5% and 19% for predicting no change", "least_change_taken_as_resolved": "7%"}, "dielectric constant κ": {"bar": "missed, with an error in a change of 37% (45% among films), against a bar of 15% and 90% for predicting no change", "least_change_taken_as_resolved": "57%"}, "Tauc gap": {"bar": "missed, with an error in a change of 23%, against a bar of 9% and 39% for predicting no change", "least_change_taken_as_resolved": "26%"}, "mean bond length": {"bar": "missed, with an error in a change of 2.7% among films, against a bar of 2% and 22% for predicting no change", "least_change_taken_as_resolved": "4%"}, "mean coordination number": {"bar": "missed, with an error in a change of 13% (15% among films), against a bar of 10% and 69% for predicting no change", "least_change_taken_as_resolved": "17%"}}}, "density_g_per_cm3": {"mean": 5.755, "standard_error": 0.031, "cells": 6}, "youngs_modulus_gpa": {"mean": 124.354, "standard_error": 6.106, "cells": 6}, "refractive_index": {"mean": 1.999, "standard_error": 0.011, "cells": 4}, "static_dielectric_constant": {"mean": 15.314, "standard_error": 0.707, "cells": 4}, "tauc_gap_ev": {"mean": 4.545, "standard_error": 0.048, "cells": 4}, "mean_coordination": {"mean": 5.512, "standard_error": 0.03, "cells": 6}, "mean_bond_length_angstrom": {"mean": 1.975, "standard_error": 0.003, "cells": 6}, "formation_energy_ev_per_atom": {"mean": -3.25, "standard_error": 0.006, "cells": 6}, "neighbours": {"Al": {"O": {"number": 4.631, "median_distance_angstrom": 1.813}}, "Hf": {"O": {"number": 6.477, "median_distance_angstrom": 2.121}}, "Nb": {"O": {"number": 5.7, "median_distance_angstrom": 1.978}}, "O": {"Al": {"number": 0.958, "median_distance_angstrom": 1.813}, "Hf": {"number": 1.037, "median_distance_angstrom": 2.121}, "Nb": {"number": 0.842, "median_distance_angstrom": 1.978}}}, "spectrum": {"note": "Near and below the gap it includes the defect states that so fast a quench leaves.", "photon_energy_ev": [3.5, 4.0, 4.5, 5.0, 5.5, 6.0, 6.5, 7.0, 7.5], "epsilon_2": [0.0, 0.0, 0.034, 0.336, 1.147, 2.333, 3.021, 3.29, 3.671]}, "notes_on_the_results": {"remarks": ["HSE06's highest filled and lowest empty levels at Γ, which may be a defect's, lie 4.15, 4.50, 4.34, 4.28 eV apart in the cells. It puts the six levels on each side of the gap 1.14 eV further apart, on average, than r²SCAN does.", "Tauc's line is fitted to the cells' mean r²SCAN spectrum of independent electrons, raised by that much, where α is 30,000 to 200,000 cm⁻¹. α first reaches 10,000 cm⁻¹ at 4.75 eV and 100,000 cm⁻¹ at 5.40 eV.", "The cells' own indices are 1.970, 2.016, 2.013, 1.995, and those cells' mean density is 5.762 g/cm³."]}, "run_times": ["melt and quench on the learned potential PET-MAD-S 1.6, 6 runs (100 to 103 atoms): 3,661 to 7,045 s each on 4 vCPUs (AMD EPYC, Intel Xeon).", "r²SCAN+rVV10 relaxation in VASP, 6 runs (100 to 103 atoms): 209 to 573 s each on 16 vCPUs (AMD EPYC, Intel Xeon).", "r²SCAN response to a field in VASP, 4 runs (100 to 103 atoms): 958 to 2,873 s each on 16 vCPUs (AMD EPYC, Intel Xeon).", "r²SCAN+rVV10 force constants in VASP, 4 runs (100 to 103 atoms): 583 to 881 s each on 16 vCPUs (AMD EPYC).", "r²SCAN+rVV10 elastic constants in VASP, 6 runs (100 to 103 atoms): 760 to 1,417 s each on 16 vCPUs (AMD EPYC, Intel Xeon).", "HSE06 levels in VASP, 4 runs (100 to 103 atoms): 163 to 279 s each on 16 vCPUs (AMD EPYC, Intel Xeon).", "r²SCAN optical spectrum in VASP, 4 runs (100 to 103 atoms): 487 to 1,029 s each on 16 vCPUs (AMD EPYC)."]}